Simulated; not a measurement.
{"formula": "ZrFeSi", "space_group": "P4/nmm", "property": "optical response and colour of a metal", "method": {"name": "r²SCAN", "program": "dft", "known_error": "In our tests on 21 metals, its reflectance near 633 nm missed the measured one by 4 percentage points in the median, but by 19 to 28 in copper, TiN and AuAl₂, and in an earlier test by 38 in VN."}, "notes": ["The spectrum is that of independent particles, without local fields or spin–orbit coupling. The free electrons' damping isn't calculated, but taken as 0.1 eV. The transitions between bands are smeared by 0.1 eV, and their lifetimes, which would smooth peaks and dips, are left out.", "A reflectance is a flat surface's at normal incidence, and the colour is that of its mirror reflection in daylight. They and ε are means over polarisations. The film is free-standing and has that mean ε, and the sunlight is AM1.5G. The sphere is far smaller than the wavelength, and a value for a range is a mean over photon energy.", "These are the figures of the magnetic order that is given, and can change much with that order. The plasma energy and colour can be far off if the moments are false.", "The lowest plasmon is taken as the first energy at which ε₁ rises through zero with an ε₂ under 2, or under 5 if that zero is sharp. The strongest peak of energy loss can lie far higher. Over 8 eV ε₁ often grazes zero, so the plasmon can be many eV wide, and another zero could have counted. Its energy hasn't been tested against measurement.", "The remaining notes are on the crystal's structure and ground state.", "r²SCAN puts the magnetic metals Cr, Fe and Co too low in energy beside many of their compounds, so one that has been made can seem unstable, most of all where that element is among its competing phases.", "r²SCAN can give a metal moments that are too large, or that the real one lacks, and can choose the wrong order."], "caution": "The crystal's structure or ground state is in some doubt; see the notes after the results.", "structure": {"origin_choice": 2, "cell": {"a": 3.706, "c": 6.827}, "sites": [["Zr", "2c", 0.25, 0.25, 0.3485], ["Fe", "2a", 0.75, 0.25, 0], ["Si", "2c", 0.25, 0.25, 0.7639]], "relaxed_in": "r²SCAN", "starting_structure": "a calculated one from the Alexandria database"}, "values": {"unscreened_plasma_energy_of_free_electrons_eV": 3.55, "least_unscreened_plasma_energy_over_polarisations_eV": 3.37, "polarisation_of_plasmon_and_onset": "none, as they are those of the mean ε", "lowest_plasmon_eV": 18.04, "interband_onset_eV": null, "reflectance_percent": {"450 nm": 42, "550 nm": 51, "633 nm": 54, "650 nm": 54}, "permittivity_at_633_nm": {"ε1": -0.13, "ε2": 19}, "interband_ε2": {"0.5 eV": 40, "0.75 eV": 37, "1 eV": 32, "1.25 eV": 26, "1.5 eV": 27, "2 eV": 19, "3 eV": 12, "5 eV": 9.1}, "plasmonic_quality_−ε1/ε2_at_633_nm": 0.01, "colour_CIELAB": {"L*": 76, "a*": 2, "b*": 9, "C*": 9}, "sunlight_absorbed_by_an_opaque_piece_percent": 46, "daylight_through_a_10_nm_film_percent": 29, "width_of_hyperbolic_range_eV": 0.0, "absorption_of_a_small_sphere_in_water_um2_per_um3": {"400 to 700 nm": 16, "700 to 1350 nm": 5.1}, "mean_interband_ε2_from_800_to_2500_nm": 32}, "ground_state": {"method": "r²SCAN", "program": "dft", "energy_above_hull_meV_per_atom": 5, "magnetic_order": "ferromagnetic"}, "notes_on_the_results": {"notes": ["The free electrons' plasma energy is 3.55 eV (3.6 across c and 3.4 along c). The mean ε₁ first rises through zero at 0.80 eV, but with an ε₂ of 38 that is too damped to count as a plasmon. The lowest zero that is sharp, or has little loss, is the plasmon at 18.04 eV.", "The mean ε₂ of the transitions between bands is already over 1 at 0.3 eV, the lowest energy that is looked at, so no onset is given. A clear window, in which it stays under 1 just above the plasmon, is looked for only where the plasmon lies under 5 eV.", "At 633 nm, by axis, ε is 2.1 + 21i across c and −4.6 + 15i along c. Depending on the polarisation, it reflects 53% across c and 56% along c, a contrast of 3 points.", "The absorption of a small sphere of it in water has no strong, clear peak between 0.5 and 5 eV, but rises to 51 μm² per μm³ by 5 eV. The sphere's plasmon needs ε₁ near −3.5 and a small ε₂.", "From 6.51 eV to 7.39 eV, ε₁ is negative for one polarisation and positive for another, and that is the widest of several such stretches. But to count as hyperbolic it has to be larger in size than ε₂ in both, and no such range is 0.05 eV wide. Within that stretch it comes nearest at 6.68 eV, where ε is −0.87 + 7.7i across c and 2.5 + 7.0i along c.", "The remaining notes are on the crystal's structure and ground state.", "The crystal lies 5 meV per atom above another structure of this formula, one from the Materials Project in space group Pnma."]}, "run_times": {"this_property": ["r²SCAN single point with independent-particle optics (6 atoms, 968 k-points, 484-point k-mesh for the optics, 85 bands, k·p interpolation between the k-points, spin-polarised): 53 s on 4 vCPUs (AMD EPYC)."]}}